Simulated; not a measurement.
{"formula": "Ca6Ge2O", "space_group": "Fm-3m", "property": "Seebeck coefficient against doping and temperature", "of": {"carriers": "holes"}, "method": {"name": "Boltzmann equation at a constant relaxation time, on r²SCAN's bands with spin–orbit coupling", "program": "The DFT code and BoltzTraP2 26.3.1", "known_error": "In our tests on 18 doped crystals with gaps under 1 eV in r²SCAN, it missed 76 measured coefficients by 24 μV/K in the median, and nine in ten by under 100."}, "notes": ["BoltzTraP2 interpolated the bands from 100 k-points that symmetry leaves distinct, and misses further points near the edges by about 1 meV.", "The undoped values hang on the gap, and the coefficient above all on the assumption that electrons and holes have the same relaxation time. At 300 K they hold only for a perfect crystal, since a real one's defects can outnumber so few carriers. At 300 K the coefficient can be tens of μV/K off, since the sums count no state over 18 kT from the Fermi level.", "Each mass is that of one parabolic band with as many holes and the same conductivity or Seebeck coefficient. Those are of the holes alone, and count the undoped crystal's own among them.", "While one sign of carrier conducts, the coefficient depends on how the relaxation time changes with energy, and not on its length. The second set of values has scattering in proportion to the density of states, which in doped crystals missed measurements by more, nearly always falling short, and sometimes had the wrong sign.", "Doping only moves the Fermi level in the static crystal's bands, which is crude at 10²¹ per cm³. Phonon drag and polarons are left out, and whether the crystal can be so doped or so heated isn't calculated."], "caution": "Some of these results are doubtful; see the notes after them.", "values": {"net_doping_per_cm3": [1e+18, 1e+19, 1e+20, 1e+21], "seebeck_coefficient_microvolt_per_K": {"300 K": [706, 508, 313, 133], "600 K": [-256, 485, 383, 189], "900 K": [-259, -189, 334, 220]}, "seebeck_coefficient_with_scattering_by_density_of_states_microvolt_per_K": {"300 K": [613, 416, 225, 86], "600 K": [-456, -368, 318, 190], "900 K": [-270, -303, -243, 230]}, "conductivity_over_relaxation_time_1e18_per_ohm_m_s": {"300 K": [0.016, 0.16, 1.5, 12], "600 K": [0.073, 0.11, 1.0, 9.3], "900 K": [0.89, 0.65, 0.95, 8.1]}, "undoped_seebeck_coefficient_microvolt_per_K": {"300 K": -717, "600 K": -377, "900 K": -264}, "undoped_seebeck_coefficient_with_scattering_by_density_of_states_microvolt_per_K": {"300 K": -872, "600 K": -413, "900 K": -266}, "undoped_conductivity_over_relaxation_time_1e18_per_ohm_m_s": {"300 K": 0.00022, "600 K": 0.11, "900 K": 0.93}, "undoped_carriers_of_each_sign_per_cm3": {"300 K": 1400000000000000.0, "600 K": 8.4e+17, "900 K": 9.2e+18}, "fermi_level_below_the_valence_band_top_eV": {"300 K": [-0.15, -0.09, -0.03, 0.04], "600 K": [-0.35, -0.25, -0.13, 0.0], "900 K": [-0.42, -0.38, -0.23, -0.04]}, "conductivity_mass_in_electron_masses": {"300 K": [1.8, 1.8, 1.8, 2.3], "600 K": [2.7, 2.7, 2.7, 3.0], "900 K": [3.3, 3.3, 3.3, 3.5]}, "seebeck_mass_in_electron_masses": {"300 K": [5.2, 5.2, 5.2, 5.2], "600 K": [4.6, 4.6, 4.6, 4.4], "900 K": [4.0, 4.0, 4.0, 3.8]}, "highest_power_factor_over_relaxation_time_1e10_W_per_m_K2_s": {"300 K": 23, "600 K": 33, "900 K": 39}, "doping_at_that_power_factor_per_cm3": {"300 K": 6e+20, "600 K": 1e+21, "900 K": 1e+21}, "seebeck_coefficient_at_that_power_factor_microvolt_per_K": {"300 K": 176, "600 K": 189, "900 K": 220}, "gap_of_these_bands_eV": 0.54}, "structure": {"cell": {"a": 9.562}, "sites": [["Ca", "24e", 0.2461, 0, 0], ["Ge", "8c", 0.25, 0.25, 0.25], ["O", "4a", 0, 0, 0]], "relaxed_in": "r²SCAN", "starting_structure": "a calculated one from the Materials Project"}, "ground_state": {"method": "r²SCAN", "program": "dft", "energy_above_hull_meV_per_atom": 90, "magnetic_order": "none"}, "notes_on_the_results": {"notes": ["The undoped crystal's own electrons and holes change the coefficient by 10 μV/K or more up to 10¹⁹ per cm³ at 600 K and up to 10²⁰ at 900 K, and the second set's often at heavier doping and lower temperature too. Those values, of which some even have their sign reversed, hang on the gap, and on giving electrons and holes the same relaxation time. r²SCAN usually makes a gap too narrow. HSE06 gives these bands a gap of 0.79 eV.", "The bands have a gap of 0.54 eV, against a gap of 0.54 eV without spin–orbit coupling.", "Within 0.3 eV of their top, the valence bands have maxima at Γ (one valley, shared by 2 bands) and at Γ (one valley, 0.13 eV lower).", "The highest power factor is sought among the dopings of 10¹⁷ to 10²¹ per cm³ that give the coefficient the carriers' own sign, and leave the Fermi level within 0.5 eV of the gap. At 600 and 900 K it is still rising at one of those limits.", "The remaining notes are on the crystal's structure and ground state.", "Another structure of this formula, one from Alexandria in space group P2_1/c, lies 25 meV per atom below the crystal.", "At its size, the gap in r²SCAN is typically 20 to 40% too narrow, by our tests, and can be under half the real one."]}, "run_times": {"this_property": ["r²SCAN+SOC single point with band energies, 4 runs (9 atoms, 5×5×5 k-mesh): from 7 s (bands at 16 k-points) to 26 s (bands at 52 k-points) on 16 vCPUs, summing to 69 s.", "BoltzTraP2, band interpolation and Boltzmann transport (9 atoms, 12 bands, 100 irreducible k-points): 8 s on 4 vCPUs (Intel Xeon).", "BoltzTraP2, band interpolation and search for valleys (9 atoms, 12 bands, 100 irreducible k-points): 9 s on 4 vCPUs (Intel Xeon).", "Together these used 20 vCPU-minutes."]}}